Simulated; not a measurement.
{"formula": "La3GaO6", "space_group": "Cmc2_1", "property": "point defect", "of": {"defect": "Mg on Ga's site"}, "method": {"name": "DD-RSH-CAM supercell at one k-point, with the atoms held where r²SCAN left them after a search in PBEsol, and corrected for its size", "program": "VASP 6.6.1, with our DFT code for the band gap and the permittivities, and pydefect 0.10.1 for the correction", "known_error": "Four deep acceptors' levels were 0.4 to 1.2 eV deeper than measured."}, "notes": ["Charges from +1 to −1 were calculated, in a supercell of 60 atoms whose images lie 9.5 Å apart. There, at one mean-value k-point, away from Γ, VASP relaxed ten defect structures with PBEsol, and then, with r²SCAN, the best at each charge that the defect held. A relaxation stops, often at its first step in the second functional, once it is predicted to gain under 4 meV more in the first or 8 meV in the second, and that gain is counted. One that runs out of steps may have up to 50 meV left. The size correction (after Kumagai and Oba) uses a static permittivity of 16.4 to 18.5 by axis.", "This Mg has no valence electron left to give once the defect's charge is −1, so at +1 the further holes are on the host's atoms. Only the nearest neighbours are listed, so longer bonds may be left out.", "The remaining notes are on the crystal's structure and ground state.", "The gap in r²SCAN is typically 20 to 30% too narrow, by our tests."], "caution": "Some of these results are doubtful; see the notes after them.", "structure": {"cell": {"a": 9.404, "b": 11.829, "c": 5.684}, "sites": [["La", "4a", 0, 0.1053, 0], ["La", "8b", 0.1937, 0.3929, 0.0375], ["Ga", "4a", 0, 0.3085, 0.5752], ["O", "4a", 0, 0.286, 0.2537], ["O", "4a", 0, 0.4547, 0.6992], ["O", "8b", 0.1516, 0.2402, 0.7365], ["O", "8b", 0.159, 0.0114, 0.2719]], "relaxed_in": "r²SCAN", "starting_structure": "a calculated one from the Materials Project"}, "values": {"host_band_gap_eV": 6.74, "stable_charges": [1, 0, -1], "transition_levels": [{"charges": "+1/0", "above_valence_band_eV": 0.67, "below_conduction_band_eV": 6.07}, {"charges": "0/-1", "above_valence_band_eV": 2.01, "below_conduction_band_eV": 4.73}]}, "ground_state": {"method": "r²SCAN", "program": "our DFT code", "energy_above_hull_meV_per_atom": 0, "magnetic_order": "none"}, "notes_on_the_results": {"notes": ["VASP then ran DD-RSH-CAM on three of the defect's structures and on the perfect cell, with the atoms held. Those are the states that were stable in r²SCAN or might become so, and the hybrid hasn't tested any other charge. The valence-band top is the perfect cell's highest level, moved by r²SCAN's step from its k-point to the true top, and the gap of 6.7 eV is DD-RSH-CAM's by our DFT code. DD-RSH-CAM's share of exact exchange falls from 100% at short range to 25% at long range, which is the inverse of the crystal's electronic permittivity, and is half way between at 0.3 Å.", "As the Fermi level rises through the gap, the defect's charge goes from +1 to 0, then −1. (+1/0) lies 0.67 eV above the valence-band top and 6.07 eV below the conduction-band bottom. (0/−1) lies 2.01 eV above the valence-band top and 4.73 eV below the conduction-band bottom.", "Counting from the valence-band top, the study from r²SCAN's energies, in HSE06's gap of 5.5 eV, has (0/−1) at 1.00 eV. That puts (0/−1) 4.48 eV below HSE06's conduction-band bottom.", "At a charge of −1, it has 4 O at 1.97 Å, where Ga had 4 O at 1.85 to 1.88 Å. At a charge of 0, with one unpaired electron and 67% of the atoms' spin on one O, it has 4 O at 1.93 to 2.09 Å, where Ga had 4 O at 1.85 to 1.88 Å. At a charge of +1, it has 4 O at 1.88 to 1.96 Å, where Ga had 4 O at 1.85 to 1.88 Å, and lies 0.4 Å off the site, and 2 O atoms have moved 0.8 to 1.0 Å off their sites, and two O have formed a bond of 1.53 Å.", "Much of the conduction-band bottom lies on La, whose 4f levels r²SCAN misplaces, so the defect's levels are less sure than usual.", "In the study in r²SCAN, the last hole at a charge of +1 is bound hardly more deeply, if at all, than one that traps itself in the perfect crystal, which gains 0.64 eV with its self-interaction avoided. So it may belong or pass to the host, and that charge may not be stable. In our tests on nine oxides of Zn, Cd or main-group metals, DD-RSH-CAM's gap was always wider than the measured one, by 0.7 eV on average. So this gap may be too wide, and levels may lie nearer one edge or both than is given."]}, "run_times": {"this_property": ["Our DFT code, r²SCAN DFPT permittivity and Born charges with their ground state (20 atoms, 32 k-points, further k-points of its own for the field's response): 18 s on 16 vCPUs (AMD EPYC).", "Our DFT code, RPA@r²SCAN dielectric matrix at one q-point with its ground state (20 atoms, 2 k-points, 1,319 empty bands, 150 eV screening cutoff): 31 s on 16 vCPUs (AMD EPYC).", "Our DFT code, DD-RSH-CAM single point (20 atoms, 16 k-points): 76 s on 16 vCPUs (AMD EPYC).", "Our DFT code, DD-RSH-CAM's screened stand-in single point with band energies (20 atoms, 16 k-points, bands at 1 k-point): 82 s on 16 vCPUs (AMD EPYC).", "Our DFT code, r²SCAN single point (20 atoms, 32 k-points): 17 s on 4 vCPUs (AMD EPYC).", "Our DFT code, HSE06 single point with band energies (20 atoms, 16 k-points, bands at 1 k-point): 1.8 min on 16 vCPUs (AMD EPYC).", "Our DFT code, r²SCAN single point with band energies (20 atoms, 54 k-points, bands at 4 k-points): 24 s on 4 vCPUs (AMD EPYC).", "Our DFT code, r²SCAN DFPT Γ-point phonons, permittivity and Born charges with their ground state (20 atoms, 32 k-points, further k-points of its own for the field's response): 55 s on 16 vCPUs (AMD EPYC).", "pydefect, finite-size charge corrections, 11 runs: 2 to 3 s each on 4 vCPUs, summing to 25 s.", "Its runs, timed or not, include those on the perfect crystal, and the semilocal search for the defect's structures."]}}